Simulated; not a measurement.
{"series": "Loss of NEt2 from MCl(NEt2) as a radical, in the gas", "what_changes": "the central atom, M", "about": "These values are gathered from the members' own records, and the series may have further members that aren't given here. A pair of members is compared in the methods that have both. The methods disagree on it if two put it in opposite orders, each by more than any stated margin, and it's otherwise too close to tell if one is within that margin. Signs are counted likewise. A percentage is null where the mean size is within the margin. Agreement between methods doesn't show that they're right.", "quantities": [{"quantity": "the reaction's enthalpy at 298 K, in kJ/mol", "methods_and_checks": ["Single points, in Gaussian bases, on PBE0-D3(BJ) structures, with shared vibrational and spin–orbit terms. CCSD(T) is in a triple-zeta basis, with MP2's correction to quadruple zeta. A member may never have been made. The check that follows covers only the members that are marked as within it. On 36 measured main-group bond enthalpies (nearly all to H, halogens or alkyls, and none of them to Ga or In), ωB97M-V is off by a mean of 10 kJ/mol (3.1%), and passes the marks that were set beforehand."], "members": [{"member": "MgCl(NEt2)", "ωB97M-V": 297.1, "PBE0-D3(BJ)": 274.5, "r²SCAN-D4": 267.8, "ωB97M(2)": 286.3, "CCSD(T)": 300.5}, {"member": "ZnCl(NEt2)", "note": "ωB97M-V's reaction energy is 27 kJ/mol below CCSD(T)'s 324 (both electronic), so the main value is unsure.", "ωB97M-V": 287.6, "PBE0-D3(BJ)": 273.3, "r²SCAN-D4": 270.3, "ωB97M(2)": 299.2, "CCSD(T)": 314.7}, {"member": "SeCl(NEt2)", "ωB97M-V": 221.9, "PBE0-D3(BJ)": 222.3, "r²SCAN-D4": 213.2, "ωB97M(2)": 237.5, "CCSD(T)": 232.8}, {"member": "TeCl(NEt2)", "note": "TeCl has a degenerate ground state, whose spin–orbit lowering (about 22 kJ/mol to first order) is treated only roughly, and may be missed in part or wholly. Every method shares that error.", "ωB97M-V": 185.3, "PBE0-D3(BJ)": 185.8, "r²SCAN-D4": 174.0, "ωB97M(2)": 201.8, "CCSD(T)": 199.2}], "agreement": {"margin": 4.0, "all methods": {"on_each_member's_sign": {"agree": 4, "disagree": 0}, "on_each_pair's_order": {"agree": 5, "disagree": 1}}, "PBE0-D3(BJ) against ωB97M-V": {"on_each_member's_sign": {"agree": 4, "disagree": 0}, "on_each_pair's_order": {"agree": 5, "disagree": 0, "too_close_to_tell": 1}, "mean_difference": -9.0, "mean_absolute_difference_as_percent_of_the_mean_size": 3.8, "mean_absolute_difference_in_changes_between_members_as_percent_of_their_mean_size": 20.9}, "r²SCAN-D4 against ωB97M-V": {"on_each_member's_sign": {"agree": 4, "disagree": 0}, "on_each_pair's_order": {"agree": 5, "disagree": 0, "too_close_to_tell": 1}, "mean_difference": -16.7, "mean_absolute_difference_as_percent_of_the_mean_size": 6.7, "mean_absolute_difference_in_changes_between_members_as_percent_of_their_mean_size": 16.9}, "ωB97M(2) against ωB97M-V": {"on_each_member's_sign": {"agree": 4, "disagree": 0}, "on_each_pair's_order": {"agree": 5, "disagree": 1}, "mean_difference": 8.22, "mean_absolute_difference_as_percent_of_the_mean_size": 5.5, "mean_absolute_difference_in_changes_between_members_as_percent_of_their_mean_size": 21.4}, "CCSD(T) against ωB97M-V": {"on_each_member's_sign": {"agree": 4, "disagree": 0}, "on_each_pair's_order": {"agree": 5, "disagree": 1}, "mean_difference": 13.8, "mean_absolute_difference_as_percent_of_the_mean_size": 5.6, "mean_absolute_difference_in_changes_between_members_as_percent_of_their_mean_size": 18.5}}}, {"quantity": "the length of the bond that breaks, in Å", "methods_and_checks": ["Relaxed in PBE0-D3(BJ), in the DFT code. On 33 measured gas-phase bond lengths, PBE0-D3(BJ) is off by a mean of 0.009 Å (0.5%), and passes the marks that were set beforehand."], "members": [{"member": "MgCl(NEt2)", "PBE0-D3(BJ)": 1.894}, {"member": "ZnCl(NEt2)", "PBE0-D3(BJ)": 1.798}, {"member": "SeCl(NEt2)", "PBE0-D3(BJ)": 1.781}, {"member": "TeCl(NEt2)", "PBE0-D3(BJ)": 1.965}]}]}